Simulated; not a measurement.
{"formula": "Ti4Mo5", "space_group": "C2/m", "property": "electric field gradients and quadrupole couplings", "method": {"name": "r²SCAN", "program": "dft", "known_error": "In our tests on 74 crystals, 83 quadrupole couplings of various elements lay typically 10% from the measured ones, and within 25% four times in five, though small ones can be far off."}, "notes": ["The gradients are for atoms at rest. Vzz is the tensor's principal value of largest size. A coupling is the size of eQVzz/h, for the isotope's tabulated quadrupole moment Q (Stone, IAEA, INDC(NDS)-0833, 2021). A site's number counts its element's sites in the structure's order."], "caution": "Some of these results are doubtful; see the notes after them.", "values": {"sites": {"Ti1": {"Vzz_1e21_V_per_m2": -0.75, "asymmetry": 0.2, "Vzz_axis": "along b", "isotope": "49Ti", "quadrupole_coupling_size_MHz": 4.45, "highest_NQR_line_MHz": 0.95}, "Ti2": {"Vzz_1e21_V_per_m2": -0.85, "asymmetry": 0.45, "Vzz_axis": "along b", "isotope": "49Ti", "quadrupole_coupling_size_MHz": 5.09, "highest_NQR_line_MHz": 1.07}, "Mo1": {"Vzz_1e21_V_per_m2": -3.69, "asymmetry": 0.65, "isotope": "95Mo", "quadrupole_coupling_size_MHz": 1.96, "highest_NQR_line_MHz": 0.55}, "Mo2": {"Vzz_1e21_V_per_m2": -2.19, "asymmetry": 0.89, "isotope": "95Mo", "quadrupole_coupling_size_MHz": 1.16, "highest_NQR_line_MHz": 0.313}, "Mo3": {"Vzz_1e21_V_per_m2": -1.42, "asymmetry": 0.27, "isotope": "95Mo", "quadrupole_coupling_size_MHz": 0.755, "highest_NQR_line_MHz": 0.223}}}, "structure": {"cell": {"a": 9.587, "b": 4.45, "c": 8.243, "beta": 125.77}, "sites": [["Ti", "4i", 0.3224, 0, 0.3327], ["Ti", "4i", 0.4385, 0, 0.7766], ["Mo", "2a", 0, 0, 0], ["Mo", "4i", 0.0975, 0, 0.4394], ["Mo", "4i", 0.2153, 0, 0.8936]], "relaxed_in": "r²SCAN", "starting_structure": "a guess, made by putting other elements into another crystal's structure, and relaxing or resizing it with learned potentials"}, "ground_state": {"method": "r²SCAN", "program": "dft", "energy_above_hull_meV_per_atom": 7, "magnetic_order": "none"}, "notes_on_the_results": {"notes": ["At Mo1, Mo2 and Mo3, a coarser mesh of k-points may change the gradient by up to a quarter, or by 0.04 × 10²¹ V/m² where it is small.", "Where the asymmetry is near 1, Vzz's sign and axis say little."]}, "run_times": {"this_property": ["r²SCAN single point with electric field gradients, 2 runs (9 atoms): 18 s (1,372 k-points) and 35 s (2,592 k-points) on 16 vCPUs (AMD EPYC)."]}}